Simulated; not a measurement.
{"formula": "Y2Ag2SeS3", "space_group": "Cm", "property": "Raman spectrum", "method": {"name": "harmonic modes at Γ, from force constants, Born charges and Raman tensors by perturbation theory in r²SCAN, with Placzek's formula for a powder's areas at 532 nm and 300 K, off resonance", "program": "The DFT code, with our own scripts for the modes, their symmetries and their areas", "known_error": "In our tests on 40 insulators, half of 110 measured Raman lines were met within 1.4%, and nine in ten within 7%; the line of largest area was the one that is measured strongest in 8 of 10 crystals (whose spectra we took from memory), and no efficiency was set against a measured one."}, "notes": ["Strongest means of largest area. Widths aren't calculated, and a narrow line may stand taller.", "Only a few kinds of bond are examined in naming a mode's motion, so it may also stretch others.", "Stability away from Γ wasn't calculated.", "The remaining notes are on the crystal's structure and ground state.", "r²SCAN puts Cu's and Ag's filled d levels too high, so such a compound's gap is typically 0.6 to 1.1 eV too narrow, and can close."], "caution": "Some of these results are doubtful; see the notes after them.", "structure": {"cell": {"a": 9.465, "b": 9.226, "c": 4.135, "beta": 90.85}, "sites": [["Ag", "4b", 0, 0.2493, 0], ["Y", "2a", 0.2401, 0, 0.7917], ["Y", "2a", 0.7544, 0, 0.2519], ["Se", "2a", 0.4501, 0, 0.3001], ["S", "2a", 0.0468, 0, 0.2802], ["S", "4b", 0.2482, 0.3004, 0.7555]], "relaxed_in": "r²SCAN", "starting_structure": "a calculated one from the Open Quantum Materials Database"}, "values": {"lines_allowed_by_symmetry": 21, "strongest_line_cm-1": 73, "strongest_line_percent_of_area": 12, "strongest_line_efficiency_1e-9_per_cm_per_sr": 190, "total_efficiency_1e-9_per_cm_per_sr": 1600, "lines": [{"frequency_cm-1": 37, "symmetry": "A″", "area_percent_of_strongest": null, "kinetic_energy_and_motion": "Ag 94%"}, {"frequency_cm-1": 68, "symmetry": "A′", "area_percent_of_strongest": 63, "kinetic_energy_and_motion": "Ag 67%, Y 21%"}, {"frequency_cm-1": 70, "symmetry": "A″", "area_percent_of_strongest": 28, "kinetic_energy_and_motion": "Ag 62%, Y 26%"}, {"frequency_cm-1": 73, "symmetry": "A′", "area_percent_of_strongest": 100, "kinetic_energy_and_motion": "Ag 63%, Y 23%"}, {"frequency_cm-1": 81, "symmetry": "A′", "area_percent_of_strongest": 12, "kinetic_energy_and_motion": "Y 67%"}, {"frequency_cm-1": 86, "symmetry": "A″", "area_percent_of_strongest": 3, "kinetic_energy_and_motion": "Ag 68%, Y 25%"}, {"frequency_cm-1": 91, "symmetry": "A′", "area_percent_of_strongest": 10, "kinetic_energy_and_motion": "Ag 56%, Y 34%"}, {"frequency_cm-1": 134, "symmetry": "A″", "area_percent_of_strongest": 10, "kinetic_energy_and_motion": "Se 54%, S 30%, Ag 15%; stretches Ag–Se"}, {"frequency_cm-1": 146, "symmetry": "A′", "area_percent_of_strongest": 64, "kinetic_energy_and_motion": "Se 52%, Y 44%"}, {"frequency_cm-1": 163, "symmetry": "A″", "area_percent_of_strongest": 22, "kinetic_energy_and_motion": "Y 75%, S 19%"}, {"frequency_cm-1": 164, "symmetry": "A′", "area_percent_of_strongest": 51, "kinetic_energy_and_motion": "Y 53%, Se 32%"}, {"frequency_cm-1": 179, "symmetry": "A″", "area_percent_of_strongest": 31, "kinetic_energy_and_motion": "S 53%, Y 24%; stretches Ag–S"}, {"frequency_cm-1": 181, "symmetry": "A′", "area_percent_of_strongest": 60, "kinetic_energy_and_motion": "Y 58%, Se 29%"}, {"frequency_cm-1": 201, "symmetry": "A′", "area_percent_of_strongest": 29, "kinetic_energy_and_motion": "S 71%, Y 21%"}, {"frequency_cm-1": 216, "symmetry": "A′", "area_percent_of_strongest": 25, "kinetic_energy_and_motion": "S 75%, Se 17%; stretches Ag–S"}, {"frequency_cm-1": 219, "symmetry": "A″", "area_percent_of_strongest": 40, "kinetic_energy_and_motion": "S 86%"}, {"frequency_cm-1": 229, "symmetry": "A′", "area_percent_of_strongest": 93, "kinetic_energy_and_motion": "S 84%"}, {"frequency_cm-1": 231, "symmetry": "A″", "area_percent_of_strongest": 61, "kinetic_energy_and_motion": "S 88%; stretches Ag–S"}, {"frequency_cm-1": 253, "symmetry": "A″", "area_percent_of_strongest": 34, "kinetic_energy_and_motion": "S 91%; stretches Ag–S"}, {"frequency_cm-1": 263, "symmetry": "A′", "area_percent_of_strongest": 67, "kinetic_energy_and_motion": "S 95%"}, {"frequency_cm-1": 307, "symmetry": "A′", "area_percent_of_strongest": 23, "kinetic_energy_and_motion": "S 97%"}], "optical_modes_by_where_symmetry_allows_them": {"Raman and infrared": "12A′ + 9A″"}, "mean_electronic_permittivity": 7.17}, "ground_state": {"method": "r²SCAN", "program": "dft", "energy_above_hull_meV_per_atom": 27, "magnetic_order": "none"}, "notes_on_the_results": {"notes": ["Its lines under 50 cm⁻¹ aren't counted among the strongest, in the shares or in the efficiencies. They lie close to the laser's own line, and their areas go nearly as the inverse square of an unsure frequency. As calculated, and in percent of the strongest line above 50 cm⁻¹, the area is 75 at 37 cm⁻¹.", "The line at 229 cm⁻¹ is 93% as strong as the strongest, so a small error could make them change places.", "In the vibration at 73 cm⁻¹, with the largest move of an atom taken as 0.1 Å, the first-order changes of length include −0.06 to +0.09 Å for Ag–S (2.61 to 2.62 Å long), +0.03 Å for Ag–Se (2.67 Å long) and −0.03 to +0.02 Å for Y–S (2.74 to 2.78 Å long, and changing most at 2.74).", "For the three strongest lines above 50 cm⁻¹, the sites with at least 15% of the kinetic energy are: Ag (63%) in the A′ line at 73 cm⁻¹; S1 (53%) and S2 (32%) in the A′ line at 229 cm⁻¹; S1 (57%) and S2 (37%) in the A′ line at 263 cm⁻¹. An element's sites are numbered in the structure's order.", "With a least direct gap of only 1.48 eV in r²SCAN, the Raman strengths are rough, and in our test a gap of 1.2 eV gave ZnO the wrong strongest line. They grow fast as a gap narrows, so any error in the gap shows in them, and a laser of 2.33 eV that is near the real gap, or above it, gives other strengths, by resonance.", "Polar modes are given at their transverse frequencies, with only the Raman area that is scattered within about 15 cm⁻¹ of those. Their longitudinal and oblique waves scatter at other frequencies, up to 319 cm⁻¹, and are left out of the lines, the total and the shares."]}, "run_times": {"this_property": ["r²SCAN DFPT Γ-point phonons, permittivity and Born charges with their ground state (8 atoms, 128 k-points, further k-points of its own for the field's response): 38 s on 16 vCPUs (AMD EPYC).", "r²SCAN DFPT Raman tensors and χ⁽²⁾ with their ground state (8 atoms, 96 k-points, 324-point k-mesh for the density and further k-points of its own for the field's response): 28 min on 16 vCPUs (Intel Xeon).", "Together these used 7.7 vCPU-hours."]}}